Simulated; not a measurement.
{"formula": "HgPbP14", "space_group": "Pnma", "property": "point defect", "of": {"defect": "Ge on P's site", "site": ["P", "4c", 0.0887, 0.25, 0.3936]}, "method": {"name": "r²SCAN supercell at one k-point, searched from several starting structures in PBEsol, corrected for its size, and set against HSE06's band edges", "program": "VASP 6.6.1, with our DFT code for the band edges and the permittivity, and pydefect 0.10.1 for the correction", "known_error": "Twenty-four acceptors' levels were 0.26 eV from measured ones on average, and mostly too deep; formation energies were 0.5 eV off for Schottky and Frenkel pairs, nearly all in halides, and a like calculation of neutral oxygen vacancies was 0.8 eV off."}, "notes": ["Charges from +1 to −1 were calculated, in a supercell of 64 atoms whose images lie 9.9 Å apart. There, at one mean-value k-point, away from Γ, VASP relaxed ten defect structures with PBEsol, and then, with r²SCAN, the best at each charge that the defect held. A relaxation stops, often at its first step in the second functional, once it is predicted to gain under 4 meV more in the first or 8 meV in the second, and that gain is counted. One that runs out of steps may have up to 50 meV left. The size correction (after Kumagai and Oba) uses a static permittivity of 11.0 to 18.9 by axis. Of three sites it is on the one that is lowest at a charge of −1, by 0.02 and 0.14 eV in PBEsol. Its other charges were started only there, and on another site its levels may differ. Of the nine sites that P has, only three were calculated.", "Only the nearest neighbours are listed, so longer bonds may be left out."], "caution": "Some of these results are doubtful; see the notes after them.", "values": {"host_band_gap_eV": 2.04, "stable_charges": [0, -1], "further_charges_may_be_stable": true, "transition_levels": [{"charges": "0/-1", "above_valence_band_eV": 0.73, "below_conduction_band_eV": 1.31}], "formation_energy_with_fermi_level_at_valence_band_top_eV": {"0": 0.89, "-1": 1.62}, "formation_energy_with_fermi_level_in_mid_gap_eV": 0.6, "growth_for_these_energies": {"favours_the_defect": "most", "chemical_potentials_from_elements_at_0_K_eV": {"Ge": 0.0, "P": -0.07}, "in_equilibrium_with": ["elemental Ge", "elemental Hg", "elemental Pb"]}, "unpaired_electrons": {"0": 1, "-1": 0}, "capture_of_a_carrier": {"charge_before": 0, "captures": "electron", "zero_phonon_line_eV": 1.31, "relaxation_energy_eV": 0.23, "mean_phonon_energy_meV": 20, "huang_rhys_factor": 11.6, "classical_barrier_to_nonradiative_capture_eV": 1.25, "emission_peak_if_radiative_eV": 1.08, "emission_width_at_300_K_eV": 0.26}}, "structure": {"cell": {"a": 13.229, "b": 9.874, "c": 11.041}, "sites": [["Hg", "4c", 0.1851, 0.25, -0.0004], ["Pb", "4c", 0.3256, 0.25, 0.5917], ["P", "4c", 0.0279, 0.25, 0.8395], ["P", "4c", 0.0887, 0.25, 0.3936], ["P", "4c", 0.3276, 0.25, 0.8464], ["P", "4c", 0.4502, 0.25, 0.2233], ["P", "8d", 0.0249, 0.5766, 0.8472], ["P", "8d", 0.0799, 0.5784, 0.4107], ["P", "8d", 0.0598, 0.0831, 0.7128], ["P", "8d", 0.1387, 0.0484, 0.1357], ["P", "8d", 0.1788, 0.0771, 0.326]], "relaxed_in": "r²SCAN", "starting_structure": "a measured one from the Crystallography Open Database"}, "ground_state": {"method": "r²SCAN", "program": "our DFT code", "energy_above_hull_meV_per_atom": 0, "magnetic_order": "none"}, "notes_on_the_results": {"notes": ["Aligned by the mean electrostatic potential, HSE06's valence-band top lies 0.27 eV below r²SCAN's, and its conduction-band bottom 0.19 eV above r²SCAN's, whose gap is 1.59 eV with the supercell's settings. These values leave out spin–orbit coupling, which narrows the ground state's gap by 0.03 eV. Unless it is said below, a deep level stays put while those edges move, so its depth changes by that edge's shift.", "It isn't clear whether one of its orbitals shifts with a band edge from r²SCAN to HSE06, which leaves its donor level (between 1.59 and 2.04 eV below the conduction-band bottom) unsettled.", "At a charge of −1, it has 3 P at 2.38 to 2.42 Å, where P had 3 P at 2.21 to 2.24 Å, and lies 0.3 Å off the site. At a charge of 0, with one unpaired electron, it has 3 P at 2.37 Å, where P had 3 P at 2.21 to 2.24 Å, and lies 0.4 Å off the site.", "At a charge of 0 the defect can capture an electron from the conduction-band bottom, which frees 1.31 eV. The atoms then move, by 4.8 amu^½ Å in mass-weighted distance, and give 0.23 eV to phonons, so the emission peaks at 1.08 eV. Of that relaxation, 0.04 eV is the correction for the cell's size, mostly for the ions' polarisation beyond it. The motion and its forces are only those within the cell. By the forces that set off that motion, the phonons' mean energy is 20 meV, and so the Huang–Rhys factor is 12. That makes the band 0.16 eV wide at half its height in the cold, and 0.26 eV at 300 K. The two states' parabolas cross 1.2 eV up, which is the classical barrier to capture without light. Any error in HSE06's gap passes into these energies. Stiff modes rule the phonons' mean energy, so the Huang–Rhys factor is a lower bound. In our tests in GaN, this method's emission peaks were 0.15 to 0.9 eV too low.", "These numbers aren't settled, and are only for information. With the Fermi level at the valence-band top, the formation energy came out at 0.97 eV at a charge of +1.", "With the Fermi level less than 0.42 eV below the conduction-band bottom its energy is below zero, so it would form until it had pushed the Fermi level back.", "The remaining notes are on the crystal's structure and ground state.", "The crystal's relaxation moved far from the starting structure.", "Its volume ends 6% larger than in the measured structure from which it began, which is beyond the usual error.", "Spin–orbit coupling narrows the gap in r²SCAN little, if at all. In our tests on such compounds of Pb, Bi or Po, that gap was typically 20 to 30% narrower than HSE06's, which may itself be too wide."]}, "run_times": {"this_property": ["Our DFT code, r²SCAN single point (64 atoms, 8 k-points): 16 s on 16 vCPUs (AMD EPYC).", "Our DFT code, HSE06 single point with band energies (64 atoms, 4 k-points, bands at 2 k-points): 8.0 min on 32 vCPUs (AMD EPYC).", "Our DFT code, r²SCAN single point with band energies (64 atoms, 3×3×3 k-mesh, bands at 4 k-points): 22 s on 16 vCPUs (AMD EPYC).", "Our DFT code, r²SCAN DFPT Γ-point phonons, permittivity and Born charges with their ground state (64 atoms, 18 k-points, further k-points of its own for the field's response): 14 min on 16 vCPUs (AMD EPYC).", "pydefect, finite-size charge corrections, 11 runs: 2 to 3 s each on 4 vCPUs (AMD EPYC), summing to 27 s.", "Its runs, timed or not, include those on the perfect crystal, and any on an element, but not those behind its hull of competing phases."]}}